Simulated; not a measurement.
{"material": "amorphous SiO₂/largely crystalline HfO₂ with an oxide layer of 75% Th and 25% Ge", "family": "dipole layers between amorphous silica and largely crystalline hafnia", "design": {"dopant": "Ge", "codopant": "Th", "share": 75}, "added_cations_1e14_per_cm2": {"Ge": 1.81, "Th": 5.44}, "method": "Learned potentials made this structure. NEP89 quenched the two films, and PET-MAD relaxed them, and then, with every mass set to 25 u, melted the middle of the stack at 5000 K, held it at 3200 K for 4.5 ps, cooled it to 1400 K in 9 ps and then to 100 K, and relaxed it. r²SCAN at 500 eV (PAW, Γ point, dipole correction) then relaxed it for up to 12 steps, towards 0.12 eV/Å. Atoms tagged 0 stayed where the potentials put them, and those tagged 2 moved as one body. The undoped stacks' and crystalline oxides' values were calculated beforehand in the DFT code, with the same PAW files. A threshold shift is the vacuum step of a blank, which is the same stack with a layer of HfO₂, less this stack's.", "check_against_measurements": "This method missed its check: for six elements, differences between mean shifts were 0.32 V off, where 0.25 was allowed and predicting no change gives 0.44. That supports a large change's direction, and not its size. The other quantities are unchecked. No measured shift was compared for Ge. No measured shift was compared for Th.", "limits": "There is no silicon channel, gate metal or fixed charge, and the layer was put at the interface by hand. The potentials have no explicit long-range electrostatics. PET-MAD's energies favour large dipoles more than r²SCAN's do, so it probably exaggerates differences between layers. The slab's free faces can set its gap. The melt's height is fixed by an assumed volume for each oxide, which the added thickness mostly repeats.", "note": "This is one small glass. Its step scatters from glass to glass by 0.6 to 1.2 V, depending on the layer, so only the mean of many is a prediction. A state's shares are as the DFT code divides it among the atoms, and another division would give other shares.", "zero_of_the_shifts": "The blank only adds HfO₂ to HfO₂, which should shift nothing, yet its vacuum step lies 0.26 ± 0.05 V from that of the stack with no layer, for an unknown cause. So the zero of these shifts is unsure by about that much, and those from the blank were mostly more negative than the measured ones.", "threshold_shift_of_all_cells_V": {"mean": -0.305, "standard_error": 0.062, "cells": 126, "mean_from_the_stack_with_no_layer": -0.036}, "r2SCAN": {"vacuum_step_hafnia_less_silica_eV": -1.289, "slab_gap_eV": 4.216, "highest_filled_state_shares": {"O": 0.9, "Si": 0.02, "Hf": 0.0, "Ge": 0.0, "Th": 0.07}, "lowest_empty_state_shares": {"O": 0.55, "Si": 0.02, "Hf": 0.17, "Ge": 0.1, "Th": 0.17}, "threshold_shift_V": -0.488, "largest_force_left_eV_per_angstrom": 0.098, "dopants": {"Ge": {"effective_coordination_number": 3.97, "oxygen_bond_angstrom": 1.762, "share_of_its_oxygens_on_Si": 0.12, "share_of_its_oxygens_on_Hf": 0.88}, "Th": {"effective_coordination_number": 4.89, "oxygen_bond_angstrom": 2.292, "share_of_its_oxygens_on_Si": 0.46, "share_of_its_oxygens_on_Hf": 0.42}}, "Si_O_Si_bridges": 41, "oxygens_on_one_Si": 14, "O_O_bonds": 0}, "structure_from_the_learned_potentials": {"cell_angstrom": [10.5, 10.5, 30.0], "elements": "O O Si O Si Si Si O O O O Si O O O O O O O Si O Si O Si O Si Si O O Si O Si O O O O O Si O O Si O Si Si O O Si O O O O Si Si O O O Si O Si O O O O O O O O Si O Si Si O O O O O Hf O O Hf Hf Hf O O Hf O O O O O Hf O O Hf Hf Hf Hf O O O O O Hf O Hf O O O Hf O O O O O O O Hf Hf Hf Hf Hf O Hf Hf O O O O O O Hf O O Hf O O O Hf O O Hf O O O Ge Th O O O Ge O O Th O O O Th O Th Th O Th O O O O O O", "tags": "101011100100100101101010100100100100001110111010000001001110011101100010112121111111211222211212121111211221211222221111112121111111211112211111111111111111111111111111", "positions_angstrom": [[3.768, 1.494, 10.027], [4.858, 1.587, 7.602], [4.972, 6.829, 9.482], [4.294, 5.002, 6.681], [0.568, 3.631, 11.141], [4.39, 1.946, 11.46], [3.435, 7.107, 13.928], [9.667, 4.363, 6.085], [8.791, 8.791, 8.228], [3.485, 1.333, 12.639], [9.619, 6.216, 7.748], [8.195, 3.984, 6.706], [4.013, 5.908, 10.411], [8.882, 0.385, 5.134], [7.023, 5.058, 6.35], [0.613, 1.993, 10.953], [2.601, 3.229, 5.869], [9.862, 6.234, 19.36], [10.275, 4.278, 9.896], [2.325, 1.642, 5.97], [3.047, 8.413, 13.097], [7.65, 1.052, 5.98], [4.923, 7.176, 14.58], [9.894, 7.629, 8.485], [4.764, 9.125, 16.356], [5.708, 5.776, 6.938], [1.197, 8.036, 6.209], [0.818, 5.139, 14.405], [0.794, 8.129, 7.806], [0.125, 5.529, 6.655], [5.878, 7.779, 10.404], [8.999, 10.402, 8.234], [2.305, 1.253, 7.573], [2.083, 6.412, 18.21], [0.942, 1.291, 5.227], [7.701, 0.554, 7.532], [5.988, 5.991, 8.525], [3.509, 1.893, 8.48], [6.041, 8.969, 12.703], [8.222, 8.213, 11.769], [3.44, 4.979, 11.547], [0.524, 9.231, 5.356], [6.629, 7.704, 11.871], [5.332, 7.546, 16.096], [2.005, 4.313, 11.279], [8.339, 3.732, 8.303], [10.068, 5.175, 13.434], [3.242, 3.494, 8.489], [4.696, 9.592, 7.046], [5.389, 7.23, 6.276], [7.774, 2.646, 5.927], [4.857, 0.524, 6.345], [4.173, 8.086, 6.954], [7.722, 4.884, 10.682], [3.883, 7.493, 8.447], [3.593, 0.827, 5.361], [8.67, 3.945, 9.842], [8.075, 1.285, 18.102], [9.819, 7.809, 11.629], [1.544, 5.079, 7.315], [6.196, 0.616, 5.446], [9.375, 0.283, 9.735], [9.304, 0.599, 12.323], [10.1, 7.456, 10.068], [0.556, 6.672, 5.588], [8.52, 2.505, 10.661], [4.398, 3.636, 11.706], [10.387, 0.167, 5.714], [2.803, 8.039, 6.093], [2.924, 4.26, 7.084], [9.605, 1.314, 10.939], [10.269, 0.291, 7.324], [4.734, 2.711, 21.612], [8.241, 0.874, 22.064], [5.833, 4.432, 23.042], [5.506, 0.733, 18.058], [1.558, 6.178, 24.019], [4.849, 6.182, 21.46], [1.037, 9.756, 18.0], [1.352, 6.236, 20.169], [4.268, 6.103, 19.027], [8.274, 1.571, 16.06], [1.552, 1.758, 14.366], [8.263, 8.102, 22.053], [9.243, 0.929, 23.797], [5.25, 4.459, 18.538], [6.698, 0.19, 15.41], [5.831, 0.931, 23.05], [8.029, 2.679, 24.144], [2.888, 7.93, 23.981], [6.721, 6.184, 22.424], [2.481, 6.987, 15.259], [8.6, 5.044, 14.141], [1.558, 9.675, 24.023], [3.779, 7.879, 22.176], [6.722, 2.68, 22.425], [1.053, 2.406, 20.372], [8.027, 6.174, 24.14], [2.319, 3.907, 16.224], [6.972, 2.287, 20.367], [0.484, 7.795, 16.509], [5.588, 7.684, 19.208], [9.245, 4.43, 23.784], [3.362, 9.462, 18.553], [1.22, 5.621, 16.325], [2.884, 0.927, 23.97], [10.306, 2.672, 23.081], [0.337, 8.145, 20.525], [6.721, 9.681, 22.428], [8.221, 4.281, 22.042], [2.317, 6.233, 22.19], [8.027, 9.675, 24.15], [10.306, 6.177, 23.084], [10.305, 9.675, 23.092], [5.831, 7.931, 23.051], [0.518, 4.425, 24.857], [3.789, 4.451, 22.088], [3.76, 1.008, 22.137], [5.257, 9.542, 19.339], [8.979, 4.581, 20.14], [6.388, 2.823, 18.491], [7.913, 4.192, 18.502], [9.243, 7.93, 23.793], [8.848, 7.82, 20.082], [2.886, 4.431, 23.969], [0.511, 4.457, 20.707], [2.714, 0.92, 20.39], [2.389, 9.6, 22.157], [2.135, 9.86, 15.528], [3.05, 4.885, 20.185], [2.521, 8.476, 16.905], [4.79, 9.709, 21.339], [0.518, 0.93, 24.866], [8.616, 0.861, 19.966], [2.932, 7.75, 20.309], [9.54, 2.63, 20.075], [0.132, 0.435, 20.286], [1.557, 2.676, 24.017], [0.517, 7.924, 24.864], [7.611, 6.207, 20.567], [1.767, 9.629, 20.037], [7.202, 9.74, 20.324], [9.686, 10.43, 16.05], [2.288, 2.722, 22.13], [10.061, 9.124, 17.162], [6.952, 4.074, 12.676], [1.489, 2.536, 18.519], [8.854, 8.934, 18.399], [6.82, 2.954, 16.514], [5.225, 0.364, 16.332], [6.44, 6.25, 12.508], [5.955, 1.68, 11.757], [1.772, 10.227, 13.317], [10.074, 6.456, 12.47], [10.174, 3.859, 12.471], [9.86, 2.668, 16.186], [1.23, 1.584, 16.606], [7.802, 2.151, 14.052], [7.219, 0.246, 13.056], [3.409, 3.222, 14.42], [6.831, 7.111, 16.397], [7.846, 5.072, 16.356], [3.367, 5.695, 13.016], [4.019, 1.469, 15.789], [0.313, 8.93, 12.214], [4.231, 6.904, 17.112], [5.42, 3.996, 14.296], [9.86, 5.37, 16.802]]}, "structure_after_r2SCAN": {"cell_angstrom": [10.5, 10.5, 30.0], "elements": "O O Si O Si Si Si O O O O Si O O O O O O O Si O Si O Si O Si Si O O Si O Si O O O O O Si O O Si O Si Si O O Si O O O O Si Si O O O Si O Si O O O O O O O O Si O Si Si O O O O O Hf O O Hf Hf Hf O O Hf O O O O O Hf O O Hf Hf Hf Hf O O O O O Hf O Hf O O O Hf O O O O O O O Hf Hf Hf Hf Hf O Hf Hf O O O O O O Hf O O Hf O O O Hf O O Hf O O O Ge Th O O O Ge O O Th O O O Th O Th Th O Th O O O O O O", "tags": "101011100100100101101010100100100100001110111010000001001110011101100010112121111111211222211212121111211221211222221111112121111111211112211111111111111111111111111111", "positions_angstrom": [[3.725, 1.493, 10.033], [4.858, 1.587, 7.602], [4.942, 6.797, 9.485], [4.294, 5.002, 6.681], [0.451, 3.66, 11.181], [4.257, 1.961, 11.497], [3.222, 7.143, 13.983], [9.667, 4.363, 6.085], [8.791, 8.791, 8.228], [3.291, 1.389, 12.648], [9.619, 6.216, 7.748], [8.195, 3.984, 6.706], [3.957, 5.884, 10.408], [8.882, 0.385, 5.134], [7.023, 5.058, 6.35], [0.52, 2.028, 10.966], [2.601, 3.229, 5.869], [9.455, 6.255, 19.448], [10.134, 4.327, 9.971], [2.325, 1.642, 5.97], [2.901, 8.489, 13.187], [7.65, 1.052, 5.98], [4.692, 7.12, 14.672], [9.894, 7.629, 8.485], [4.473, 9.078, 16.424], [5.708, 5.776, 6.938], [1.197, 8.036, 6.209], [0.616, 5.181, 14.46], [0.794, 8.129, 7.806], [0.125, 5.529, 6.655], [5.798, 7.78, 10.414], [8.999, 10.402, 8.234], [2.305, 1.253, 7.573], [1.74, 6.4, 18.292], [0.942, 1.291, 5.227], [7.701, 0.554, 7.532], [5.988, 5.991, 8.525], [3.509, 1.893, 8.48], [5.92, 8.95, 12.736], [8.106, 8.218, 11.759], [3.324, 5.013, 11.562], [0.524, 9.231, 5.356], [6.518, 7.7, 11.892], [5.046, 7.484, 16.207], [1.893, 4.344, 11.276], [8.339, 3.732, 8.303], [9.892, 5.17, 13.463], [3.242, 3.494, 8.489], [4.696, 9.592, 7.046], [5.389, 7.23, 6.276], [7.774, 2.646, 5.927], [4.857, 0.524, 6.345], [4.173, 8.086, 6.954], [7.524, 4.815, 10.677], [3.883, 7.493, 8.447], [3.593, 0.827, 5.361], [8.547, 3.929, 9.867], [7.734, 1.314, 18.191], [9.699, 7.791, 11.631], [1.544, 5.079, 7.315], [6.196, 0.616, 5.446], [9.362, 0.277, 9.742], [9.238, 0.612, 12.352], [10.049, 7.456, 10.076], [0.556, 6.672, 5.588], [8.419, 2.472, 10.657], [4.267, 3.653, 11.736], [10.387, 0.167, 5.714], [2.803, 8.039, 6.093], [2.924, 4.26, 7.084], [9.528, 1.313, 10.957], [10.269, 0.291, 7.324], [4.309, 2.723, 21.703], [7.809, 0.891, 22.154], [5.405, 4.445, 23.124], [5.168, 0.715, 18.083], [1.13, 6.191, 24.1], [4.43, 6.192, 21.536], [0.685, 9.78, 18.073], [0.944, 6.25, 20.232], [3.877, 6.103, 19.122], [7.937, 1.568, 16.142], [1.351, 1.83, 14.416], [7.843, 8.122, 22.136], [8.815, 0.942, 23.878], [4.844, 4.434, 18.685], [6.433, 0.146, 15.454], [5.404, 0.944, 23.131], [7.601, 2.692, 24.225], [2.46, 7.943, 24.062], [6.293, 6.197, 22.505], [2.224, 7.047, 15.29], [8.421, 5.021, 14.158], [1.13, 9.688, 24.104], [3.349, 7.894, 22.253], [6.294, 2.693, 22.506], [0.647, 2.435, 20.444], [7.599, 6.187, 24.221], [2.062, 3.88, 16.279], [6.55, 2.298, 20.441], [0.18, 7.843, 16.535], [5.199, 7.693, 19.311], [8.817, 4.443, 23.865], [3.005, 9.474, 18.623], [1.005, 5.622, 16.385], [2.456, 0.94, 24.051], [9.879, 2.684, 23.162], [-0.064, 8.167, 20.606], [6.294, 9.694, 22.509], [7.787, 4.292, 22.136], [1.895, 6.25, 22.276], [7.599, 9.688, 24.231], [9.878, 6.19, 23.165], [9.878, 9.688, 23.174], [5.403, 7.944, 23.132], [0.09, 4.438, 24.938], [3.361, 4.461, 22.173], [3.34, 1.018, 22.222], [4.89, 9.548, 19.409], [8.574, 4.604, 20.241], [6.027, 2.849, 18.547], [7.546, 4.223, 18.574], [8.816, 7.943, 23.874], [8.456, 7.84, 20.16], [2.458, 4.444, 24.05], [0.099, 4.483, 20.81], [2.312, 0.939, 20.464], [1.974, 9.618, 22.244], [1.835, 9.935, 15.597], [2.629, 4.89, 20.278], [2.194, 8.533, 16.945], [4.382, 9.723, 21.41], [0.09, 0.943, 24.947], [8.224, 0.888, 20.062], [2.523, 7.764, 20.385], [9.129, 2.651, 20.224], [-0.27, 0.448, 20.362], [1.129, 2.69, 24.098], [0.089, 7.937, 24.946], [7.211, 6.224, 20.669], [1.374, 9.654, 20.099], [6.817, 9.747, 20.402], [9.351, 10.455, 16.116], [1.866, 2.728, 22.222], [9.729, 9.14, 17.226], [6.76, 4.062, 12.706], [1.053, 2.58, 18.593], [8.507, 8.917, 18.444], [6.503, 2.978, 16.58], [4.944, 0.315, 16.355], [6.306, 6.259, 12.537], [5.81, 1.67, 11.826], [1.571, 10.27, 13.353], [9.891, 6.426, 12.467], [10.073, 3.843, 12.528], [9.486, 2.725, 16.231], [0.901, 1.68, 16.627], [7.579, 2.112, 14.106], [7.112, 0.219, 13.092], [3.213, 3.246, 14.443], [6.538, 7.024, 16.52], [7.668, 5.015, 16.401], [3.176, 5.757, 13.016], [3.805, 1.455, 15.746], [0.178, 8.9, 12.249], [3.911, 6.857, 17.194], [5.242, 3.991, 14.311], [9.672, 5.374, 16.902]]}, "run_times": ["melt and quench of 2 cells with the learned potential PET-MAD, 64 runs (168 atoms): 3,576 to 6,918 s each on 4 vCPUs (AMD EPYC, Intel Xeon).", "r²SCAN relaxation, 127 runs (168 atoms): 183 to 1,219 s each on 16 vCPUs (AMD EPYC, Intel Xeon).", "HSE06 single point, 4 runs (168 atoms): 518 to 1,259 s each on 16 vCPUs (AMD EPYC, Intel Xeon)."]}